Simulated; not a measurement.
{"formula": "RuSbTe", "space_group": "P2_1/c", "property": "point defect", "of": {"defect": "interstitial H"}, "method": {"name": "r²SCAN supercell at one k-point, searched from several starting structures in PBEsol, corrected for its size, and set against HSE06's band edges", "program": "VASP 6.6.1, with our DFT code for the band edges and the permittivity, and pydefect 0.10.1 for the correction", "known_error": "Hydrogen's levels were 0.07 eV from measured ones on average in eight semiconductors; formation energies were 0.5 eV off for Schottky and Frenkel pairs, nearly all in halides, and a like calculation of neutral oxygen vacancies was 0.8 eV off."}, "notes": ["Charges from +1 to −1 were calculated, in a supercell of 48 atoms whose images lie 9.8 Å apart. There, at one mean-value k-point, away from Γ, VASP relaxed 13 defect structures with PBEsol, and then, with r²SCAN, the best at each charge that the defect held. A relaxation stops, often at its first step in the second functional, once it is predicted to gain under 4 meV more in the first or 8 meV in the second, and that gain is counted. One that runs out of steps may have up to 50 meV left. The size correction (after Kumagai and Oba) uses a static permittivity of 30 to 31 by axis.", "H₂ is taken as no richer than at 1000 K and 1 bar, and all else is at 0 K.", "Only its likeliest places were calculated, so a lower one may have been missed. Only the nearest neighbours are listed, so longer bonds may be left out."], "caution": "Some of these results are doubtful; see the notes after them.", "structure": {"cell": {"a": 6.648, "b": 6.565, "c": 6.712, "beta": 113.97}, "sites": [["Ru", "4e", 0.2233, 0.0003, 0.2062], ["Sb", "4e", 0.3591, 0.1396, 0.618], ["Te", "4e", 0.1538, 0.635, 0.3201]], "relaxed_in": "r²SCAN", "starting_structure": "a calculated one from the Materials Project"}, "values": {"host_band_gap_eV": 1.07, "stable_charges": [1, 0], "further_charges_may_be_stable": true, "transition_levels": [{"charges": "+1/0", "above_valence_band_eV": null, "below_conduction_band_eV": null}], "formation_energy_with_fermi_level_at_valence_band_top_eV": {"+1": 0.7, "0": null}, "formation_energy_with_fermi_level_in_mid_gap_eV": 1.23, "growth_for_these_energies": {"favours_the_defect": "most", "chemical_potentials_from_elements_at_0_K_eV": {"H": -0.71}, "in_equilibrium_with": ["H₂ gas at 1000 K and 1 bar"]}}, "ground_state": {"method": "r²SCAN", "program": "our DFT code", "energy_above_hull_meV_per_atom": 18, "magnetic_order": "none"}, "notes_on_the_results": {"notes": ["Aligned by the mean electrostatic potential, HSE06's valence-band top lies 0.30 eV below r²SCAN's, and its conduction-band bottom 0.07 eV above r²SCAN's, whose gap is 0.69 eV with the supercell's settings. These values leave out spin–orbit coupling, which hardly changes the ground state's gap. Unless it is said below, a deep level stays put while those edges move, so its depth changes by that edge's shift.", "The level (+1/0) isn't settled: at a charge of 0, not every starting structure settled in the search for a distortion that traps its electron. It isn't known whether the defect can turn negative.", "At a charge of +1, it has 1 Ru at 1.60 Å.", "These further numbers aren't settled. A state at a charge of 0 isn't counted, since a carrier might trap itself more deeply. A state at a charge of −1 isn't counted, since a carrier is too loosely held for this method to be trusted on its energy. If they are counted, then by r²SCAN's own states, at +1, 0 and −1, (+1/0) lies 0.12 eV below the conduction-band bottom, and (0/−1) lies 0.11 eV below the conduction-band bottom. A carrier in a wide orbital is counted from its band edge there, and moves with it from r²SCAN to HSE06. The energy of so spread an electron depends on the cell. At its one k-point, the perfect crystal's lowest empty level lies 0.10 eV above the conduction-band bottom.", "These numbers aren't settled, and are only for information. With the Fermi level at the valence-band top, the formation energy came out at 1.73 eV or less at a charge of 0. A bound isn't a run's energy, but that of the next charge with a weakly bound carrier added.", "The remaining notes are on the crystal's structure and ground state.", "The crystal lies 18 meV per atom above another structure of this formula, one from our own calculations in space group P2_1/c too but with its atoms arranged differently.", "Without spin–orbit coupling, a narrow gap in r²SCAN of a compound of Sb, Te, Hg or Tl can be too wide as well as too narrow."]}, "run_times": {"this_property": ["Our DFT code, r²SCAN single point (12 atoms, 32 k-points): 10 s on 4 vCPUs (AMD EPYC).", "Our DFT code, HSE06 single point with band energies (12 atoms, 64 k-points, bands at 4 k-points): 3.8 min on 16 vCPUs (AMD EPYC).", "Our DFT code, HSE06 single point (12 atoms, 64 k-points): 2.6 min on 16 vCPUs (AMD EPYC).", "Our DFT code, r²SCAN single point with band energies (12 atoms, 72 k-points, bands at 4 k-points): 14 s on 4 vCPUs (AMD EPYC).", "Our DFT code, r²SCAN DFPT Γ-point phonons, permittivity and Born charges with their ground state (12 atoms, 96 k-points, further k-points of its own for the field's response): 2.8 min on 16 vCPUs (AMD EPYC).", "pydefect, finite-size charge corrections, 13 runs: 2 to 3 s each on 4 vCPUs, summing to 27 s.", "Its runs, timed or not, include those on the perfect crystal, and any on an element, but not those behind its hull of competing phases."]}}